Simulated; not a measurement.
{"formula": "Sc2B3C", "space_group": "Pmm2", "property": "plasma frequency and Fermi velocity", "method": {"name": "r²SCAN", "program": "The DFT code and BoltzTraP2 26.3.1", "known_error": "In our tests on 28 metals, its plasma frequencies missed the measured ones by 13% in the median and were mostly too high, most of all in the magnets Fe and FeSn, at 1.7 and 2.6 times the measured."}, "notes": ["BoltzTraP2 interpolated the bands from 560 irreducible k-points. The sums over the Fermi surface are at 300 K, without spin–orbit coupling. The plasma frequency is Drude's, unscreened. All electrons are taken to have one mean free path λ, which isn't calculated. Correlations that make electrons heavier are left out."], "structure": {"cell": {"a": 3.033, "b": 3.556, "c": 5.256}, "sites": [["Sc", "1a", 0, 0, 0], ["Sc", "1c", 0.5, 0, 0.4943], ["B", "1b", 0, 0.5, 0.3262], ["B", "1b", 0, 0.5, 0.6679], ["B", "1d", 0.5, 0.5, 0.837], ["C", "1d", 0.5, 0.5, 0.1597]], "relaxed_in": "r²SCAN", "starting_structure": "a calculated one from the Open Quantum Materials Database"}, "values": {"plasma_frequency_eV": 5.13, "rms_fermi_velocity_1e5_m_per_s": 6.63, "resistivity_times_mean_free_path_1e-16_ohm_m2": 12.7, "lowest_plasma_frequency_eV": 4.79, "highest_plasma_frequency_eV": 5.64, "resistivity_times_mean_free_path_along_best_axis_1e-16_ohm_m2": 10.4, "resistivity_times_mean_free_path_along_worst_axis_1e-16_ohm_m2": 14.3}, "ground_state": {"method": "r²SCAN", "program": "dft", "energy_above_hull_meV_per_atom": 13, "magnetic_order": "none"}, "notes_on_the_results": {"notes": ["The plasma frequency is 5.64 eV along a, 4.93 along b and 4.79 along c, with a root mean square of 5.13. On their own k-mesh, these sums have 0.22 states per eV and atom at the Fermi level.", "The resistivity times λ is 10.4 × 10⁻¹⁶ Ω m² along a, 14.0 along b and 14.3 along c, with a harmonic mean of 12.7.", "The remaining notes are on the crystal's structure and ground state.", "The crystal lies 13 meV per atom above another structure of this formula, one from our own calculations in space group Fmmm."]}, "run_times": {"this_property": ["r²SCAN single point with band energies, 3 runs (6 atoms, 756 k-points): from 14 s (bands at 234 k-points) to 18 s (bands at 320 k-points) on 4 vCPUs (AMD EPYC), summing to 47 s.", "BoltzTraP2, band interpolation and Boltzmann transport, 2 runs (6 atoms): 8 s (2 bands, 234 irreducible k-points) and 11 s (3 bands, 560 irreducible k-points) on 4 vCPUs (AMD EPYC).", "Together these used 4.4 vCPU-minutes."]}}